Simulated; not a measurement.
{"formula": "Rb2LiFeF6", "space_group": "Fm-3m", "property": "refractive index and optical absorption", "method": {"name": "r²SCAN+U by independent particles, moved to HSE06's gap, without excitons, local fields, phonons or spin–orbit coupling", "program": "dft", "known_error": "We have no test on magnets, and in our tests on 54 other crystals with direct gaps over 1.2 eV, it missed the refractive index measured below the gap by 3% on average."}, "notes": ["In a magnet one shift for all transitions is crude, and those within an ion's own shell, which colour many such crystals, are missing.", "The onsets share the error of HSE06's gap. In our tests on 44 magnetic insulators of 3d metals, HSE06 missed the measured gap, mostly an edge of absorption, by 0.7 eV on average, and was usually too wide.", "The remaining notes are on the crystal's structure and ground state.", "In our tests on five chlorides and bromides, the gap in r²SCAN with a U was up to 1.5 eV too narrow. We have tested no fluoride, whose gap may be several eV too narrow.", "r²SCAN+U can choose the wrong magnetic order, or give one to a crystal that really has none."], "caution": "Some of these results are doubtful; see the notes after them.", "structure": {"cell": {"a": 8.202}, "sites": [["Rb", "8c", 0.25, 0.25, 0.25], ["Li", "4a", 0, 0, 0], ["Fe", "4b", 0.5, 0.5, 0.5], ["F", "24e", 0.2614, 0, 0]], "relaxed_in": "r²SCAN+U (U = 2.5 eV on Fe)", "starting_structure": "a calculated one from the Materials Cloud three-dimensional crystals database, as copied in the data set Massive Atomic Diversity"}, "values": {"refractive_index_at_long_wavelengths": 1.52, "electronic_permittivity": 2.3, "refractive_index_at_589_nm": 1.53, "abbe_number": 60, "onset_of_direct_absorption_at_1_per_μm_eV": 6.07, "onset_above_band_gap_eV": 0.92, "onset_of_direct_absorption_at_10_per_μm_eV": 6.19, "direct_absorption_at_589_nm_per_μm": 0, "efficiency_of_an_ideal_solar_cell_0.5_μm_thick_by_direct_absorption_percent": 0.0}, "ground_state": {"method": "r²SCAN+U", "program": "dft", "energy_above_hull_meV_per_atom": 0, "magnetic_order": "antiferromagnetic"}, "notes_on_the_results": {"notes": ["Every transition is moved up by 1.33 eV, which makes the least direct gap 5.15 eV, as in HSE06. That is also its band gap.", "The transition across r²SCAN+U's least direct gap is forbidden or nearly so: its Kane energy 2|p|²/m is under 0.01 eV. No transition at that point up to 3.0 eV higher has a mean Kane energy of 1 eV.", "Direct absorption that is under 1 per μm, but can still matter in a thick piece, begins at the least direct gap of 5.15 eV.", "Some polarisation reaches 1 per μm at 5.39 eV, but from 5.48 to 6.05 eV none does, and only at 6.08 eV do they all. In between, the strongest absorption falls back to 0.00 per μm, at 5.79 eV.", "Up to 12 eV, the mean ε₂, smoothed, has peaks of 2.1 at 6.5 eV, 1.3 at 7.4 eV and 2.3 at 8.7 eV.", "A weaker band lies below the main absorption, and the onset at 1 per μm may be either's."]}, "run_times": {"this_property": ["HSE06 single point (20 atoms, 32 k-points, spin-polarised): 23 s on 16 vCPUs (AMD EPYC).", "r²SCAN+U single point with independent-particle optics, 2 runs (20 atoms, 216 k-points, spin-polarised): 35 s (1 k-point for the optics, 45 empty bands) and 7.5 min (70 empty bands) on 16 vCPUs (AMD EPYC).", "Together these used 2.3 vCPU-hours."]}}